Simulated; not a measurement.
{"formula": "Ba2AmZrO6", "space_group": "P4/mmm", "property": "relaxed structure and formation energy", "method": {"name": "r²SCAN", "program": "dft", "known_error": "On compounds of Pa to Cm in our tests, with or without rVV10, it missed over 50 measured formation enthalpies by 0.07 to 0.08 eV per atom and 147 volumes by 2.2% on average."}, "notes": ["DFT took every step of the relaxation. No distortion of lower symmetry was looked for, except any that an order of spins or orbitals brings, so the crystal may be unstable against one.", "The values with spin–orbit coupling rest on a further run, with no atom moved and the spins started along c. All the others leave it out. With Pa to Cm we haven't tested the coupling's effect on the formation energy against measurement, and it can differ much between functionals and between programs.", "The hull is built from a list of measured and predicted phases of these elements, in the same method. Most of those were relaxed by a learned potential and then loosely by DFT, which in a few left the potential's cell as it was.", "In our tests the cohesive energies of 22 transition metals missed by 0.4 eV per atom on average, and a compound carries its elements' errors in proportion.", "In our tests the cohesive energies of Th to Cm missed by up to 1 eV per atom.", "The density takes Am's mass number as 243.", "A label such as O1 counts that element's sites, in the structure's order.", "Nearly all the compounds of Am from which the hull is built are copies of like elements' compounds, so a missing competing phase is likelier than usual.", "A partly filled 5f shell has several states in r²SCAN, and a calculation can end in one that is up to 0.1 eV per atom above the lowest, with another gap and another ranking of the magnetic orders. In our tests against measurement, r²SCAN bound trivalent americium too weakly, by about 0.8 eV for each Am atom, and tetravalent by 0.4. So it can make americium divalent where it really isn't.", "The moments on americium are the spins alone, without the orbital moment, which opposes the spin and is usually as large or larger. The real moments on americium, and their order, may be quite different, or they may vanish.", "Americium has no stable isotope, so this crystal is radioactive.", "Its gap is called direct or indirect in the zone of the magnetic cell, which is twice as large as the crystal's primitive cell and folds its bands. r²SCAN puts the filled 5f levels of americium too high and the empty ones too low, so the real gap may be much wider than r²SCAN's, as it was by 1.5 to 2 eV in our tests of three dioxides.", "r²SCAN can choose the wrong magnetic order, or give one to a crystal that really has none."], "values": {"formation_energy_eV_per_atom": -3.301, "energy_above_hull_meV_per_atom": 37, "cohesive_energy_eV_per_atom": 6.21, "band_gap_eV": 0.77, "gap_is_direct": false, "least_direct_gap_eV": 0.88, "density_g_per_cm3": 7.35, "volume_Å3_per_atom": 15.93, "magnetic_order": "antiferromagnetic", "kind_of_order_is_decided_in_this_method": true, "net_moment_μB_per_formula_unit": 0.0, "formation_energy_with_spin_orbit_eV_per_atom": -3.344, "band_gap_with_spin_orbit_eV": 0.74, "dimensions_of_bonding": 3, "is_polar": false, "nearest_neighbours_Å": {"Zr–O": 2.09, "Am–O": 2.13, "Ba–O": 3.04}, "neighbours": {"Ba": "12 O (8 at 3.04 and 4 at 3.05 Å) [BaO₁₂ cuboctahedron]", "Am": "6 O (2 at 2.13 and 4 at 2.22 Å) [AmO₆ octahedron]", "Zr": "6 O (4 at 2.09 and 2 at 2.13 Å) [ZrO₆ octahedron]", "O1": "2 Am at 2.13 Å (180° apart) and 4 Ba at 3.05 Å", "O2": "2 Zr at 2.13 Å (180° apart) and 4 Ba at 3.05 Å", "O3": "1 Zr at 2.09 Å, 1 Am at 2.22 Å and 4 Ba at 3.04 Å"}, "shortest_distances_of_other_pairs_Å": {"Ba–Am": 3.73, "Ba–Zr": 3.73}, "lowest_mixture_of_other_formulas": [{"formula": "BaAmO3", "space_group": "R-3c", "share_of_atoms": 0.5, "formation_energy_eV_per_atom": -3.08, "structure_is_by_analogy": true}, {"formula": "BaZrO3", "space_group": "Pm-3m", "share_of_atoms": 0.5, "formation_energy_eV_per_atom": -3.596, "structure_is_from": "the Materials Project"}], "energy_above_that_mixture_meV_per_atom": 37}, "structure": {"cell": {"a": 6.107, "c": 4.27}, "sites": [["Ba", "2e", 0, 0.5, 0.5], ["Am", "1a", 0, 0, 0], ["Zr", "1c", 0.5, 0.5, 0], ["O", "1b", 0, 0, 0.5], ["O", "1d", 0.5, 0.5, 0.5], ["O", "4j", 0.2575, 0.2575, 0]], "relaxed_in": "r²SCAN", "before_relaxation": {"source": "a calculated one, made by putting other elements into a structure from the Materials Project or the Crystallography Open Database, with its cell estimated from like compounds, by learned potentials and a fit to DFT's volumes", "left_out_as_compressed": true, "compared_with": "the relaxed cell, which is over 3% larger"}}, "notes_on_the_results": {"notes": ["Through its 12 O, Ba shares faces with 6 Ba, 4 Am and 4 Zr, and corners with 12 Ba. Through its 6 O, Am shares faces with 8 Ba, and corners with 2 Am (Am–O–Am 180°) and 4 Zr. Through its 6 O, Zr shares faces with 8 Ba, and corners with 4 Am and 2 Zr (Zr–O–Zr 180°).", "The formation energy is relative to bcc Ba, distorted double hcp Am (antiferromagnetic in r²SCAN, unlike the real metal), ω-Zr (lower in r²SCAN than its usual form) and O₂ molecules.", "Another structure of this formula, one built by analogy with a form of Ba₂CeZrO₆, in space group Pn-3, lies 7 meV per atom below the crystal. That structure has a formation energy of −3.308 eV per atom and 15.8 Å³ per atom, and is listed with 40 atoms in its primitive cell. On its own mesh of k-points, that structure's gap is 0.8 eV in r²SCAN (a full calculation may find another magnetic order, and a gap that differs by about 1 eV).", "The relaxed crystal is itself among the listed phases, one built by analogy with a form of Ba₂CeZrO₆.", "A distortion to a lower symmetry strains the crystal by up to 1.2% and shifts atoms by up to 0.03 Å, which is averaged out in the structure that is given. Before that averaging, Am has 6 O (2 at 2.13, 2 at 2.17 and 2 at 2.28 Å)."]}, "run_times": {"relaxation_and_ground_state": ["r²SCAN single point, 17 runs (spin-polarised): from 20 s (10 atoms, 175 k-points, light settings) to 3.5 min (10 atoms, 512 k-points) on 4 vCPUs, summing to 16 min.", "r²SCAN single point, 15 runs (20 atoms, spin-polarised): from 11 s (80 k-points, light settings) to 3.0 min (256 k-points) on 16 vCPUs (Intel Xeon), summing to 9.1 min.", "r²SCAN relaxation (10 atoms, 216 k-points, spin-polarised, 5 steps): 2.2 min on 4 vCPUs (Intel Xeon Platinum 8488C).", "r²SCAN relaxation (10 atoms, 512 k-points, spin-polarised, 4 steps): 10 s on one H100 GPU.", "r²SCAN relaxation, 7 runs (spin-polarised): from 47 s (20 atoms, 5×5×5 k-mesh, 3 steps) to 5.7 min (20 atoms, 4×4×4 k-mesh, 6 steps) on 16 vCPUs (Intel Xeon), summing to 14 min.", "r²SCAN single point with band energies, 4 runs (20 atoms, spin-polarised): from 12 s (32 k-points, bands at 12 k-points) to 48 s (108 k-points, bands at 101 k-points) on 16 vCPUs (Intel Xeon), summing to 1.8 min.", "r²SCAN+SOC single point with band energies (20 atoms, 32 k-points, bands at 12 k-points): 3.4 min on 16 vCPUs (Intel Xeon).", "Together these used 8.8 vCPU-hours and 10 s of an H100."]}}